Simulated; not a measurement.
{"formula": "AcAg2F6", "space_group": "C2/m", "property": "band gap", "method": {"name": "HSE06, without phonons or spin–orbit coupling", "program": "dft", "known_error": "In our tests HSE06 and r²SCAN disagreed on which magnets are half-metals, as on Co₂MnSi and Co₂FeSi, and we have no test of one spin's gap against measurement."}, "notes": ["HSE06 exaggerates a metal's splitting of the spins, and can make a half-metal of one that really has no such gap, or no moments.", "The calculation keeps the crystal's symmetry, so it could miss a gap that needs orbitals or charges to order, or atoms to pair.", "The remaining notes are on the crystal's structure and ground state.", "Without a U, r²SCAN can turn an insulating oxide or halide with moments into a metal.", "r²SCAN can give a metal moments that are too large, or that the real one lacks, and can choose the wrong order."], "values": {"band_gap_eV": 0.0, "gap_of_one_spin_eV": 4.74, "sizes_of_the_largest_moments_within_atomic_spheres_μB": {"Ag": 0.34}}, "structure": {"cell": {"a": 13.805, "b": 4.573, "c": 4.615, "beta": 104.61}, "sites": [["Ag", "4i", 0.2517, 0, 0.7008], ["Ac", "2a", 0, 0, 0], ["F", "4i", 0.0918, 0, 0.5754], ["F", "4i", 0.2005, 0, 0.1519], ["F", "4i", 0.4118, 0, 0.8511]], "relaxed_in": "r²SCAN", "starting_structure": "a calculated one from the Alexandria database"}, "ground_state": {"method": "r²SCAN", "program": "dft", "energy_above_hull_meV_per_atom": 66, "band_gap_eV": 0.0, "band_gap_with_spin_orbit_eV": 0.0, "magnetic_order": "ferromagnetic"}, "notes_on_the_results": {"notes": ["It is a half-metal in HSE06: the majority spin has a gap of 4.74 eV, with the Fermi level about 1.4 eV above the gap's lower edge.", "In r²SCAN it is a half-metal too."]}, "run_times": {"this_property": ["HSE06 single point with band energies, 2 runs (9 atoms, 120 k-points, bands at 7 k-points, spin-polarised): 92 s to 2.0 min each on 16 vCPUs (Intel Xeon).", "PBEsol+U single point, 2 runs (9 atoms, 20 k-points, spin-polarised): 6 s each on 4 vCPUs (Intel Xeon).", "PBEsol+U search for the lowest filling of the orbitals (9 atoms, 20 k-points, spin-polarised, light settings): 14 s on 4 vCPUs (Intel Xeon).", "Together these used 58 vCPU-minutes."]}}